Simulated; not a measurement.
{"material": "Bi(0001) on SnO₂-ended BaSnO₃(001) (cubic perovskite structure)", "family": "metal films on oxides and halides", "design": {"metal": "Bi(0001)", "substrate": "BaSnO3(001):SnO2"}, "interface": "Bi(0001) on SnO₂-ended BaSnO₃(001) (cubic perovskite structure)", "metal_structure": "α-arsenic", "model": "A clean film on a clean face, at 0 K. It is strained to a common cell with at least six of its atoms to a layer, and never to a smaller one or a multiple of that, even where the two lattices match, so it usually meets the face at many different sites. The work of adhesion is the work to part them, or twice the metal's surface energy if that is less. The contact angle follows from it by the Young–Dupré equation.", "method": "r²SCAN+rVV10 with PAW at 450 eV, in the DFT code. The learned potential PET-MAD searched for the face's reconstruction and the film's placing, and DFT relaxed the lowest that it found, with the ceramic's lower half held and the film's outer layers rigid. There is no dipole correction. The metal's surface energy is for the film's own strain, by r²SCAN+rVV10, with its own PAW datasets and a smooth cutoff centred on 330 eV. The crystal was strained in the plane as the film is, and its planes' spacing was relaxed. A slab of eight such planes, with one cell in the plane and so no room to reconstruct, was relaxed along its normal, and counted from that crystal. Left free, its planes had moved sideways by under 0.5 Å. With no strain that method gives 0.31 J/m², against 0.31 at 450 eV in the DFT code. Each material's crystal, the ceramic's surface energy and an insulator's band edges were calculated once beforehand, and aren't among this design's timed runs. The crystals and edges are from the DFT code, and a surface energy whose method isn't given above is from the DFT code.", "check_against_measurements": {"summary": "The work of adhesion was compared with published wetting, mostly read at second hand (Harding 1970, Ogino 1973, Li 1992, Gladkikh 2015, and others). Nearly all is of liquid drops, whose works were divided by 0.78, the median ratio of the liquids' measured tensions to the calculated surface energies. On 46 pairs, changes were 0.73 J/m² off, against 0.84 for predicting none, but changes of substrate alone were no better than predicting none, and Fe, Co and Ni on silica came out about 1 J/m² too low. So the least change is supported only for a change of metal. A single contact angle, fitted to all pairs, does better, at 0.60. Pairs that reacted in the laboratory were left out, though some are allowed here, such as Ti on MgO. The angle was not scored, and the height and the barrier are unchecked. Three pairs that were found later, on Y₂O₃ and BaTiO₃, were missed by 0.4 to 0.6 J/m², and leave those figures nearly as they are. Only 16 of the listed crystals were compared, so the rest are unchecked, as are films of Sb, Bi and compounds.", "properties": {"work of adhesion": {"bar": "missed, with an error in a change of 0.73 J/m² where at most 0.45 was allowed, and 73% of signs right where 80% were needed", "least_change_taken_as_resolved": "0.8 J/m²"}}, "failed": {"a work of adhesion's change between two substrates": "an error in a change of 0.68 J/m², against a bar of 0.45 and 0.60 for predicting no change"}}, "warnings": ["A barrier below about 1 eV may be no barrier at all, since r²SCAN's Fermi level stops near its own conduction edge, which lies up to 0.8 eV below HSE06's.", "There is no spin–orbit coupling, which weakens the bonds of metallic bismuth, and lowers the conduction edge of a compound of lead or bismuth."], "caution": "Some of these results are doubtful; see the notes after them.", "work_of_adhesion_J_per_m2": 0.73, "work_to_part_J_per_m2": 0.74, "work_to_part_before_sides_relax_J_per_m2": 2.09, "work_to_part_by_PET_MAD_J_per_m2": 0.52, "given_back_as_sides_relax_J_per_m2": {"film": 0.7, "ceramic": 0.65}, "contact_angle_degrees": 0, "metal_surface_energy_J_per_m2": 0.36, "ceramic_surface_energy_mean_of_both_faces_J_per_m2": 1.4, "first_layer_above_highest_ceramic_atom_angstrom": 2.22, "first_layer_to_nearest_ceramic_atom": {"Bi–Ba": {"least_angstrom": 3.53, "mean_angstrom": 4.84, "film_atoms": 7, "film_atoms_near_the_least": 2, "near_means_within_angstrom": 0.35}, "Bi–O": {"least_angstrom": 2.2, "mean_angstrom": 3.09, "film_atoms": 7, "film_atoms_near_the_least": 2, "near_means_within_angstrom": 0.35}, "Bi–Sn": {"least_angstrom": 2.99, "mean_angstrom": 3.12, "film_atoms": 7, "film_atoms_near_the_least": 7, "near_means_within_angstrom": 0.35}}, "in_the_top_angstrom_of_a_cell_of_the_bare_face": "2 O and 1 Sn", "area_angstrom2": 135.7, "film_principal_strains": [0.0519, 0.0411], "angle_as_laid_between_film_shortest_in_plane_bond_and_face_shortest_repeat_degrees": 0.0, "k_mesh": [3, 2, 1], "electron_barrier_with_HSE06_edges_eV": 0.13, "ceramic_HSE06_gap_on_its_mesh_eV": 2.64, "barrier_range_over_the_middle_atoms_eV": 0.47, "barrier_definition": "The bulk's HSE06 conduction edge, lined up on the electrostatic potential at the slab's middle atoms, less the slab's r²SCAN+rVV10 Fermi level. The range is the span of those atoms' line-ups. That span is between single sites of a thin, relaxed slab, and isn't the mean's error. In 173 test designs the innermost atoms alone moved the mean by at most about 0.25 eV.", "bulk_HSE06_and_r2SCAN_edges_seconds_on_16_CPUs": 5, "crystals": ["Bi is indexed in R-3m, with a = 4.521 Å, c = 12.034 Å, as DFT relaxed it. It started from the Crystallography Open Database's entry 9009658, which PET-MAD relaxed first."], "structure_relaxed_by_PET_MAD": {"cell_angstrom": [[-8.237, 0.0, 0.0], [-4.118, -16.473, 0.0], [0.0, 0.0, 29.508]], "elements": ["Ba", "Ba", "Ba", "Ba", "Ba", "Ba", "Ba", "Ba", "O", "O", "O", "O", "O", "O", "O", "O", "Sn", "Sn", "Sn", "Sn", "Sn", "Sn", "Sn", "Sn", "O", "O", "O", "O", "O", "O", "O", "O", "O", "O", "O", "O", "O", "O", "O", "O", "Ba", "Ba", "Ba", "Ba", "Ba", "Ba", "Ba", "Ba", "O", "O", "O", "O", "O", "O", "O", "O", "Sn", "Sn", "Sn", "Sn", "Sn", "Sn", "Sn", "Sn", "O", "O", "O", "O", "O", "O", "O", "O", "O", "O", "O", "O", "O", "O", "O", "O", "Bi", "Bi", "Bi", "Bi", "Bi", "Bi", "Bi", "Bi", "Bi", "Bi", "Bi", "Bi", "Bi", "Bi", "Bi", "Bi", "Bi", "Bi", "Bi", "Bi", "Bi", "Bi", "Bi", "Bi", "Bi", "Bi", "Bi", "Bi", "Bi", "Bi", "Bi", "Bi", "Bi", "Bi", "Bi", "Bi", "Bi", "Bi", "Bi", "Bi", "Bi", "Bi"], "positions_angstrom": [[-8.236, -12.355, 5.596], [-8.236, -8.237, 5.596], [-8.236, -4.119, 5.596], [-4.118, -12.355, 5.596], [-4.118, -8.237, 5.596], [-4.118, -4.119, 5.596], [-4.118, -0.0, 5.596], [-8.236, -0.0, 5.596], [-6.177, -10.295, 5.5], [-6.177, -6.177, 5.5], [-6.177, -2.059, 5.5], [-10.296, -10.295, 5.5], [-2.059, -6.177, 5.5], [-2.059, -2.059, 5.5], [-6.177, -14.414, 5.5], [-10.296, -14.414, 5.5], [-6.178, -10.296, 7.538], [-6.178, -6.178, 7.538], [-6.178, -2.059, 7.538], [-10.296, -10.296, 7.538], [-2.059, -6.178, 7.538], [-2.059, -2.059, 7.538], [-6.178, -14.414, 7.538], [-10.296, -14.414, 7.538], [-8.237, -10.296, 7.538], [-8.237, -6.178, 7.538], [-8.237, -2.059, 7.538], [-4.118, -10.296, 7.538], [-4.118, -6.178, 7.538], [-4.118, -2.059, 7.538], [-8.237, -14.414, 7.538], [-4.118, -14.414, 7.538], [-6.178, -12.355, 7.538], [-6.178, -8.237, 7.538], [-6.178, -4.118, 7.538], [-10.296, -12.355, 7.538], [-2.059, -8.237, 7.538], [-2.059, -4.118, 7.538], [-2.059, 0.0, 7.538], [-6.178, 0.0, 7.538], [-8.242, -12.328, 9.541], [-8.255, -8.261, 9.574], [-8.228, -4.13, 9.573], [-4.111, -12.343, 9.573], [-4.137, -8.216, 9.575], [-4.123, -4.144, 9.539], [-4.089, 0.002, 9.583], [-0.016, 0.001, 9.595], [-6.304, -10.427, 9.639], [-6.068, -6.053, 9.69], [-6.072, -2.122, 9.634], [-10.188, -10.416, 9.686], [-2.185, -6.042, 9.638], [-2.135, -2.108, 9.683], [-6.255, -14.367, 9.685], [-10.19, -14.355, 9.634], [-6.116, -10.235, 11.68], [-6.302, -6.291, 11.779], [-6.21, -2.003, 11.643], [-10.419, -10.182, 11.775], [-1.996, -6.24, 11.677], [-1.979, -2.002, 11.732], [-6.098, -14.472, 11.735], [-10.331, -14.465, 11.645], [-8.233, -10.466, 11.975], [-8.26, -6.052, 11.364], [-8.199, -2.11, 11.523], [-4.142, -10.419, 11.364], [-4.116, -6.004, 11.976], [-4.136, -2.173, 12.051], [-8.258, -14.306, 12.058], [-4.081, -14.36, 11.518], [-6.406, -12.374, 11.938], [-6.203, -8.256, 11.346], [-6.004, -4.056, 11.954], [-10.117, -12.41, 11.934], [-10.321, -8.216, 11.341], [-2.286, -4.102, 11.938], [-6.22, -16.474, 11.567], [-10.242, -16.472, 11.488], [-12.395, -4.14, 13.177], [-9.441, -2.274, 14.799], [-13.604, -0.044, 14.678], [-13.712, -9.558, 14.538], [-17.83, -6.934, 14.531], [-13.563, -14.25, 14.796], [-16.518, -12.336, 13.176], [-14.773, -6.632, 14.799], [-10.645, -4.666, 16.311], [-14.845, -2.479, 15.951], [-14.766, -11.847, 16.302], [-10.657, -9.862, 14.794], [-10.924, -0.031, 16.261], [-18.921, -14.0, 15.832], [-16.417, -4.757, 18.384], [-12.299, -2.404, 18.384], [-8.18, -0.05, 18.384], [-16.417, -9.464, 18.384], [-12.299, -7.11, 18.384], [-16.417, -14.17, 18.384], [-12.299, -11.817, 18.384], [-13.671, -4.757, 19.997], [-9.553, -2.404, 19.997], [-13.671, -0.05, 19.997], [-13.671, -9.464, 19.997], [-17.79, -7.11, 19.997], [-13.671, -14.17, 19.997], [-17.79, -11.817, 19.997], [-15.044, -7.11, 22.395], [-10.926, -4.757, 22.395], [-15.044, -2.404, 22.395], [-15.044, -11.817, 22.395], [-10.926, -9.464, 22.395], [-10.926, -0.05, 22.395], [-19.162, -14.17, 22.395], [-16.417, -4.757, 24.008], [-12.299, -2.404, 24.008], [-8.18, -0.05, 24.008], [-16.417, -9.464, 24.008], [-12.299, -7.11, 24.008], [-16.417, -14.17, 24.008], [-12.299, -11.817, 24.008]]}, "structure_relaxed_by_DFT": {"cell_angstrom": [[-8.237, 0.0, 0.0], [-4.118, -16.473, 0.0], [0.0, 0.0, 29.508]], "elements": ["Ba", "Ba", "Ba", "Ba", "Ba", "Ba", "Ba", "Ba", "O", "O", "O", "O", "O", "O", "O", "O", "Sn", "Sn", "Sn", "Sn", "Sn", "Sn", "Sn", "Sn", "O", "O", "O", "O", "O", "O", "O", "O", "O", "O", "O", "O", "O", "O", "O", "O", "Ba", "Ba", "Ba", "Ba", "Ba", "Ba", "Ba", "Ba", "O", "O", "O", "O", "O", "O", "O", "O", "Sn", "Sn", "Sn", "Sn", "Sn", "Sn", "Sn", "Sn", "O", "O", "O", "O", "O", "O", "O", "O", "O", "O", "O", "O", "O", "O", "O", "O", "Bi", "Bi", "Bi", "Bi", "Bi", "Bi", "Bi", "Bi", "Bi", "Bi", "Bi", "Bi", "Bi", "Bi", "Bi", "Bi", "Bi", "Bi", "Bi", "Bi", "Bi", "Bi", "Bi", "Bi", "Bi", "Bi", "Bi", "Bi", "Bi", "Bi", "Bi", "Bi", "Bi", "Bi", "Bi", "Bi", "Bi", "Bi", "Bi", "Bi", "Bi", "Bi"], "positions_angstrom": [[-8.236, -12.355, 5.596], [-8.236, -8.237, 5.596], [-8.236, -4.119, 5.596], [-4.118, -12.355, 5.596], [-4.118, -8.237, 5.596], [-4.118, -4.119, 5.596], [-4.118, -0.0, 5.596], [-8.236, -0.0, 5.596], [-6.177, -10.295, 5.5], [-6.177, -6.177, 5.5], [-6.177, -2.059, 5.5], [-10.296, -10.295, 5.5], [-2.059, -6.177, 5.5], [-2.059, -2.059, 5.5], [-6.177, -14.414, 5.5], [-10.296, -14.414, 5.5], [-6.178, -10.296, 7.538], [-6.178, -6.178, 7.538], [-6.178, -2.059, 7.538], [-10.296, -10.296, 7.538], [-2.059, -6.178, 7.538], [-2.059, -2.059, 7.538], [-6.178, -14.414, 7.538], [-10.296, -14.414, 7.538], [-8.237, -10.296, 7.538], [-8.237, -6.178, 7.538], [-8.237, -2.059, 7.538], [-4.118, -10.296, 7.538], [-4.118, -6.178, 7.538], [-4.118, -2.059, 7.538], [-8.237, -14.414, 7.538], [-4.118, -14.414, 7.538], [-6.178, -12.355, 7.538], [-6.178, -8.237, 7.538], [-6.178, -4.118, 7.538], [-10.296, -12.355, 7.538], [-2.059, -8.237, 7.538], [-2.059, -4.118, 7.538], [-2.059, 0.0, 7.538], [-6.178, 0.0, 7.538], [-8.253, -12.344, 9.538], [-8.225, -8.28, 9.588], [-8.212, -4.128, 9.585], [-4.096, -12.349, 9.575], [-4.137, -8.216, 9.576], [-4.121, -4.134, 9.522], [-4.117, 0.026, 9.596], [0.0, 0.013, 9.574], [-6.295, -10.373, 9.64], [-6.068, -6.081, 9.646], [-6.109, -2.142, 9.612], [-10.178, -10.397, 9.634], [-2.161, -6.064, 9.616], [-2.096, -2.127, 9.617], [-6.296, -14.381, 9.631], [-10.204, -14.325, 9.642], [-6.076, -10.22, 11.725], [-6.272, -6.249, 11.753], [-6.219, -1.966, 11.649], [-10.405, -10.202, 11.74], [-1.977, -6.262, 11.665], [-1.981, -2.023, 11.65], [-6.12, -14.486, 11.679], [-10.404, -14.481, 11.749], [-8.226, -10.441, 11.928], [-8.23, -6.087, 11.353], [-8.218, -2.117, 11.511], [-4.12, -10.384, 11.295], [-4.114, -6.004, 11.901], [-4.064, -2.22, 11.823], [-8.234, -14.272, 11.93], [-4.142, -14.351, 11.344], [-6.391, -12.369, 11.879], [-6.179, -8.223, 11.412], [-6.001, -4.066, 11.835], [-10.103, -12.355, 11.824], [-10.31, -8.238, 11.297], [-2.241, -4.145, 11.858], [-6.222, -16.501, 11.53], [-10.253, -16.455, 11.325], [-12.392, -4.14, 13.075], [-9.599, -2.793, 14.706], [-13.806, -0.936, 14.473], [-13.763, -9.618, 14.634], [-17.733, -7.103, 14.438], [-13.822, -14.62, 14.64], [-16.506, -12.335, 13.066], [-14.624, -6.307, 14.943], [-11.022, -5.198, 16.145], [-15.096, -3.228, 16.013], [-14.786, -12.08, 16.121], [-10.7, -9.959, 14.793], [-11.057, -0.526, 16.09], [-19.022, -14.604, 14.858], [-16.619, -5.182, 18.192], [-12.501, -2.829, 18.192], [-8.382, -0.476, 18.192], [-16.619, -9.889, 18.192], [-12.501, -7.536, 18.192], [-16.619, -14.596, 18.192], [-12.501, -12.242, 18.192], [-13.873, -5.182, 19.805], [-9.755, -2.829, 19.805], [-13.873, -0.476, 19.805], [-13.873, -9.889, 19.805], [-17.992, -7.536, 19.805], [-13.873, -14.596, 19.805], [-17.992, -12.242, 19.805], [-15.246, -7.536, 22.203], [-11.128, -5.182, 22.203], [-15.246, -2.829, 22.203], [-15.246, -12.242, 22.203], [-11.128, -9.889, 22.203], [-11.128, -0.476, 22.203], [-19.364, -14.596, 22.203], [-16.619, -5.182, 23.816], [-12.501, -2.829, 23.816], [-8.382, -0.476, 23.816], [-16.619, -9.889, 23.816], [-12.501, -7.536, 23.816], [-16.619, -14.596, 23.816], [-12.501, -12.242, 23.816]]}, "work_of_adhesion_is_capped": "The calculated work to part is larger than the metal's own work of cohesion, so the work of adhesion is the latter. The work to part is the interface's, and a margin of under about 0.1 J/m² doesn't settle which would break first.", "notes_on_the_results": {"warnings": ["The first layer's atoms have moved sideways against one another by 0.8 Å in rms, so that layer has turned or rearranged under the rest of the film, and the results are for that structure. In PET-MAD this placing takes 0.52 J/m² to part, against a median of 0.49 for all 16.", "The ceramic's top, from which the height is taken, is at its highest O, and 0.28 Å above the bare face's. Of the atoms in its outer 1 Å, 8 of 16 O have risen by 0.17 to 0.28 Å, 3 of 8 Sn have risen by 0.11 to 0.12 Å and 8 of 16 O have sunk by 0.12 to 0.36 Å. The rest have kept their heights within 0.1 Å.", "To fit the cell, the film's area is enlarged by over 5%. The metal's surface energy is that strained film's. The comparison with measurements used unstrained ones, so it doesn't test this one.", "The work to part, the contact angle and any cap on the work of adhesion are the strained film's too. A thick film or a drop would shed the strain, and its values would need a less strained cell."]}, "run_times": ["search of a film's placings with PET-MAD (122 atoms): 221 s on 16 vCPUs (AMD EPYC).", "r²SCAN+rVV10 relaxation of a slab, 6 runs (42 to 122 atoms): 29 to 1,385 s each on 16 vCPUs (AMD EPYC).", "r²SCAN+rVV10 levels of a slab (122 atoms): 87 s on 16 vCPUs (AMD EPYC).", "r²SCAN+rVV10 relaxation of a metal's crystal and slab, 4 runs (2 atoms): 14 to 35 s each on 16 vCPUs (AMD EPYC, Intel Xeon)."]}